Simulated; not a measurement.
{"formula": "LaO", "space_group": "Fddd", "property": "electric field gradients and quadrupole couplings", "method": {"name": "r²SCAN+rVV10", "program": "dft", "known_error": "In our tests on 74 crystals, 83 quadrupole couplings of various elements lay typically 10% from the measured ones, and within 25% four times in five, though small ones can be far off."}, "notes": ["The gradients are for atoms at rest. Vzz is the tensor's principal value of largest size. A coupling is the size of eQVzz/h, for the isotope's tabulated quadrupole moment Q (Stone, IAEA, INDC(NDS)-0833, 2021)."], "caution": "Some of these results are doubtful; see the notes after them.", "values": {"sites": {"La": {"Vzz_1e21_V_per_m2": 26.8, "asymmetry": 0.86, "Vzz_axis": "at 64° to its shortest bond (to O)", "isotope": "139La", "quadrupole_coupling_size_MHz": 133, "highest_NQR_line_MHz": 26.3}, "O": {"Vzz_1e21_V_per_m2": -0.92, "asymmetry": 0.41, "isotope": "17O", "quadrupole_coupling_size_MHz": 0.572, "highest_NQR_line_MHz": 0.166}}}, "structure": {"origin_choice": 2, "cell": {"a": 7.835, "b": 9.121, "c": 11.216}, "sites": [["La", "16f", 0.125, 0.3307, 0.125], ["O", "16g", 0.125, 0.125, 0.2559]], "relaxed_in": "r²SCAN+rVV10", "starting_structure": "a calculated one from the Alexandria database"}, "ground_state": {"method": "r²SCAN+rVV10", "program": "dft", "energy_above_hull_meV_per_atom": 72, "magnetic_order": "none"}, "notes_on_the_results": {"notes": ["At O, a coarser mesh of k-points may change the gradient by up to a quarter, or by 0.04 × 10²¹ V/m² where it is small.", "Where the asymmetry is near 1, Vzz's sign and axis say little.", "The remaining notes are on the crystal's structure and ground state.", "The crystal lies 72 meV per atom above another structure of this formula, one from the Materials Project in space group Fm-3m."]}, "run_times": {"this_property": ["r²SCAN+rVV10 single point with electric field gradients, 2 runs (8 atoms): 10 s (972 k-points) and 19 s (1,944 k-points) on 16 vCPUs (AMD EPYC)."]}}